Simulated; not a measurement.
{"formula": "Bi2InTaO7", "space_group": "Imma", "property": "elastic stiffness", "method": {"name": "r²SCAN, from the stresses under strains of about 1% with the atoms relaxed, at 0 K", "program": "dft", "known_error": "In our tests of r²SCAN on semiconductors and insulators without moments, the bulk modulus was typically 6% from the measured one (167 crystals), and the shear modulus 4%, mostly too high (57)."}, "notes": ["The constants are the independent ones, in Voigt's notation, with x along a and y in the plane of a and b.", "The first three moduli are a polycrystal's, as Hill's means of Reuss's and Voigt's bounds, and they give the sound speeds and the Debye temperature. The hydrostatic bulk modulus is a single crystal's, in the limit of zero pressure. The minimum conductivity is Cahill's estimate of what vibrations alone would carry in the same solid fully disordered, at high temperature, and isn't the crystal's.", "An elastically stable crystal can still have unstable vibrations.", "The values leave out spin–orbit coupling.", "The remaining notes are on the crystal's structure and ground state.", "With spin–orbit coupling a gap in r²SCAN is usually too narrow, so it needn't be nearer the real one than the gap without."], "values": {"bulk_modulus_GPa": 163, "shear_modulus_GPa": 73.8, "young_modulus_GPa": 192, "poisson_ratio": 0.3, "elastically_stable": true, "elastic_constants_GPa": {"C11": 231, "C12": 120, "C13": 100, "C22": 330, "C23": 117, "C33": 255, "C44": 83.4, "C55": 54.8, "C66": 77.8}, "density_g_per_cm3": 9.05, "hydrostatic_bulk_modulus_GPa": 161, "bulk_modulus_bounds_GPa": [161, 166], "shear_modulus_bounds_GPa": [72.6, 75.1], "universal_anisotropy_index": 0.2, "bulk_over_shear_modulus": 2.21, "young_moduli_along_x_y_z_GPa": [172, 248, 195], "linear_compressibilities_along_x_y_z_per_TPa": [2.69, 1.23, 2.3], "longitudinal_sound_speed_km_per_s": 5.38, "transverse_sound_speed_km_per_s": 2.86, "mean_sound_speed_km_per_s": 3.19, "debye_temperature_K": 396, "minimum_lattice_thermal_conductivity_W_per_m_K": 1.1}, "structure": {"cell": {"a": 7.487, "b": 7.577, "c": 10.688}, "sites": [["Bi", "4a", 0, 0, 0], ["Bi", "4c", 0.25, 0.25, 0.25], ["In", "4d", 0.25, 0.25, 0.75], ["Ta", "4b", 0, 0, 0.5], ["O", "4e", 0, 0.25, 0.1296], ["O", "4e", 0, 0.25, 0.4536], ["O", "4e", 0, 0.25, 0.8493], ["O", "16j", 0.1947, 0.0258, 0.6258]], "relaxed_in": "r²SCAN", "starting_structure": "a calculated one from the Materials Project"}, "ground_state": {"method": "r²SCAN", "program": "dft", "energy_above_hull_meV_per_atom": 54, "magnetic_order": "none"}, "notes_on_the_results": {"notes": ["The remaining notes are on the crystal's structure and ground state.", "Without spin–orbit coupling, a wide gap in r²SCAN of an oxide of Bi is typically within about 10% of the measured edge of absorption."]}, "run_times": {"this_property": ["r²SCAN relaxation in a fixed cell for the elastic constants, 2 runs (22 atoms, 72 k-points): 3 s (3 steps) and 4 s (4 steps) on one H100 GPU.", "r²SCAN relaxation in a fixed cell for the elastic constants, 4 runs (22 atoms, 72 k-points, 4 steps): 19 to 24 s each on 16 vCPUs, summing to 87 s.", "r²SCAN relaxation in a fixed cell for the elastic constants (22 atoms, 72 k-points, 3 steps): 19 s on 4 vCPUs (Intel Xeon 6975P-C).", "Together these used 24 vCPU-minutes and 7 s of an H100."]}}